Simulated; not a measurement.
{"material": "amorphous Sc₀.₈Si₀.₂O₁.₆ on 4H-SiC", "family": "amorphous insulators on GaN and silicon carbide", "design": {"channel": "4H-SiC", "host": "Sc", "guest": "Si", "share": 0.2, "nitrogen": 0}, "what": "one periodic stack of amorphous Sc₀.₈Si₀.₂O₁.₆ and 4H-SiC(0001), with two interfaces", "formula": "Sc32C120H24O76Si128", "method": "Quenched from the melt with the learned potential PET-MAD, and partly relaxed in r²SCAN with the channel's inner planes held. The barriers use this stack's line-up, HSE06 edges for the channel, and dielectric-dependent PBE0 edges for the vibrating glass. The channel is two mirrored halves, whose backs are capped with hydrogen and face each other across a gap.", "check_against_measurements": {"summary": "Barriers for holes were compared with 18 photoemission values from three groups, mostly of simple oxides on GaN. A change of insulator within one group's values was 0.63 eV off, against 1.03 eV for predicting no change, but among the metal oxides alone it was hardly better than predicting no change. Barriers for electrons failed the same check (1.6 eV off, no better than no change), and oxynitrides, the interface's own dipole and the other properties are unchecked.", "properties": {"barrier for holes": {"bar": "missed, with an error in a change of 0.63 eV, where 0.5 was allowed and predicting no change gives 1.03", "least_change_taken_as_resolved": "0.65 eV"}}, "failed": {"barrier for electrons": "an error in a change of 1.63 eV, against a bar of 0.50 and 1.60 for predicting no change"}}, "known_limit": "Against 12 measured cases on GaN and SiC, ten of this method's conduction edges were within about 0.8 eV, as often high as low. MgO's was about 3 eV too low, and that of an oxide of Al and Ti 1.5 eV too high. So a change in the barrier for electrons between insulators was no better than predicting none.", "caveats": ["By our own rule, a cell is partly crystallised if its cations' strongest Bragg peak is over half a perfect crystal's. Glassy ones have 0.15 to 0.4 of it, and some lie between.", "The hybrid's gaps of these glasses can miss those of real films by about 2 eV either way. Silica's is 9.9 eV against a measured 8.9 (Afanas'ev and Stesmans, 2000), and MgO's barriers on GaN are 2.3 eV for holes and 0.1 for electrons, against a measured 1.2 and 2.8 (Supardan and colleagues, 2019)."], "quench_ps": 13.8, "partly_crystallised": false, "strongest_bragg_peak_of_the_cations": 0.273, "barriers_ev": {"electrons": 0.666, "holes": 2.686}, "r2scan_gap_at_one_k_point_ev": 2.546, "largest_force_left_ev_angstrom": 0.072, "structure_from_learned_potential": {"lattice_angstrom": [[9.228, 5.328, 0.0], [-9.228, 5.328, 0.0], [0.0, 0.0, 45.856]], "sites_fractional": [["Si", 0.9965, 0.5006, 0.5962], ["Si", 0.164, 0.8297, 0.5988], ["Si", 1.0, 0.0016, 0.5985], ["Si", 0.1644, 0.3358, 0.5986], ["Si", 0.3314, 0.6672, 0.5976], ["Si", 0.3321, 0.1729, 0.5986], ["Si", 0.4988, 0.5018, 0.5967], ["Si", 0.668, 0.8385, 0.5977], ["Si", 0.5001, 0.0018, 0.5974], ["Si", 0.6644, 0.3347, 0.5977], ["Si", 0.8326, 0.6686, 0.597], ["Si", 0.8333, 0.1693, 0.5976], ["C", 0.1657, 0.6679, 0.5839], ["C", 0.3303, 0.0012, 0.5858], ["C", 0.1654, 0.1694, 0.5847], ["C", 0.3311, 0.5002, 0.584], ["C", 0.4997, 0.835, 0.584], ["C", 0.498, 0.3346, 0.5836], ["C", 0.6662, 0.6703, 0.5838], ["C", 0.834, 0.0026, 0.5841], ["C", 0.666, 0.1681, 0.584], ["C", 0.8304, 0.5014, 0.5833], ["C", 0.0012, 0.8345, 0.5845], ["C", 0.9993, 0.3343, 0.5836], ["Si", 0.1666, 0.6673, 0.5427], ["Si", 0.3324, 0.0001, 0.5434], ["Si", 0.1664, 0.1674, 0.5432], ["Si", 0.3325, 0.4996, 0.5428], ["Si", 0.5002, 0.8337, 0.5428], ["Si", 0.4994, 0.3333, 0.5427], ["Si", 0.6665, 0.6674, 0.5427], ["Si", 0.8334, 0.0004, 0.5429], ["Si", 0.6667, 0.167, 0.5428], ["Si", 0.8325, 0.5002, 0.5426], ["Si", 0.0006, 0.8335, 0.543], ["Si", 1.0, 0.3332, 0.5427], ["C", 0.1667, 0.5, 0.5291], ["C", 0.3333, 0.8333, 0.5291], ["C", 0.1667, 1.0, 0.5291], ["C", 0.3333, 0.3333, 0.5291], ["C", 0.5, 0.6667, 0.5291], ["C", 0.5, 0.1667, 0.5291], ["C", 0.6667, 0.5, 0.5291], ["C", 0.8333, 0.8333, 0.5291], ["C", 0.6667, 1.0, 0.5291], ["C", 0.8333, 0.3333, 0.5291], ["C", 0.0, 0.6667, 0.5291], ["C", 0.0, 0.1667, 0.5291], ["Si", 0.1667, 0.5, 0.4878], ["Si", 0.3333, 0.8333, 0.4878], ["Si", 0.1667, 1.0, 0.4878], ["Si", 0.3333, 0.3333, 0.4878], ["Si", 0.5, 0.6667, 0.4878], ["Si", 0.5, 0.1667, 0.4878], ["Si", 0.6667, 0.5, 0.4878], ["Si", 0.8333, 0.8333, 0.4878], ["Si", 0.6667, 1.0, 0.4878], ["Si", 0.8333, 0.3333, 0.4878], ["Si", 0.0, 0.6667, 0.4878], ["Si", 0.0, 0.1667, 0.4878], ["C", 0.1667, 0.6667, 0.474], ["C", 0.3333, 0.0, 0.474], ["C", 0.1667, 0.1667, 0.474], ["C", 0.3333, 0.5, 0.474], ["C", 0.5, 0.8333, 0.474], ["C", 0.5, 0.3333, 0.474], ["C", 0.6667, 0.6667, 0.474], ["C", 0.8333, 0.0, 0.474], ["C", 0.6667, 0.1667, 0.474], ["C", 0.8333, 0.5, 0.474], ["C", 0.0, 0.8333, 0.474], ["C", 0.0, 0.3333, 0.474], ["Si", 0.1667, 0.6667, 0.4329], ["Si", 0.3333, 0.0, 0.4329], ["Si", 0.1667, 0.1667, 0.4329], ["Si", 0.3333, 0.5, 0.4329], ["Si", 0.5, 0.8333, 0.4329], ["Si", 0.5, 0.3333, 0.4329], ["Si", 0.6667, 0.6667, 0.4329], ["Si", 0.8333, 0.0, 0.4329], ["Si", 0.6667, 0.1667, 0.4329], ["Si", 0.8333, 0.5, 0.4329], ["Si", 0.0, 0.8333, 0.4329], ["Si", 0.0, 0.3333, 0.4329], ["C", 1.0, 0.5, 0.4193], ["C", 0.1667, 0.8333, 0.4193], ["C", 0.0, 0.0, 0.4193], ["C", 0.1667, 0.3333, 0.4193], ["C", 0.3333, 0.6667, 0.4193], ["C", 0.3333, 0.1667, 0.4193], ["C", 0.5, 0.5, 0.4193], ["C", 0.6667, 0.8333, 0.4193], ["C", 0.5, 1.0, 0.4193], ["C", 0.6667, 0.3333, 0.4193], ["C", 0.8333, 0.6667, 0.4193], ["C", 0.8333, 0.1667, 0.4193], ["Si", 1.0, 0.5, 0.378], ["Si", 0.1667, 0.8333, 0.378], ["Si", 0.0, 0.0, 0.378], ["Si", 0.1667, 0.3333, 0.378], ["Si", 0.3333, 0.6667, 0.378], ["Si", 0.3333, 0.1667, 0.378], ["Si", 0.5, 0.5, 0.378], ["Si", 0.6667, 0.8333, 0.378], ["Si", 0.5, 1.0, 0.378], ["Si", 0.6667, 0.3333, 0.378], ["Si", 0.8333, 0.6667, 0.378], ["Si", 0.8333, 0.1667, 0.378], ["C", 0.1667, 0.6667, 0.3642], ["C", 0.3333, 0.0, 0.3642], ["C", 0.1667, 0.1667, 0.3642], ["C", 0.3333, 0.5, 0.3642], ["C", 0.5, 0.8333, 0.3642], ["C", 0.5, 0.3333, 0.3642], ["C", 0.6667, 0.6667, 0.3642], ["C", 0.8333, 0.0, 0.3642], ["C", 0.6667, 0.1667, 0.3642], ["C", 0.8333, 0.5, 0.3642], ["C", 0.0, 0.8333, 0.3642], ["C", 0.0, 0.3333, 0.3642], ["H", 0.1667, 0.6667, 0.3409], ["H", 0.3333, 0.0, 0.3409], ["H", 0.1667, 0.1667, 0.3409], ["H", 0.3333, 0.5, 0.3409], ["H", 0.5, 0.8333, 0.3409], ["H", 0.5, 0.3333, 0.3409], ["H", 0.6667, 0.6667, 0.3409], ["H", 0.8333, 0.0, 0.3409], ["H", 0.6667, 0.1667, 0.3409], ["H", 0.8333, 0.5, 0.3409], ["H", 0.0, 0.8333, 0.3409], ["H", 0.0, 0.3333, 0.3409], ["Si", 0.0023, 0.504, 0.0004], ["Si", 0.1685, 0.8305, 0.0003], ["Si", 0.0004, 0.0019, 0.999], ["Si", 0.1692, 0.3331, 0.9985], ["Si", 0.3363, 0.6674, 0.9994], ["Si", 0.3318, 0.1628, 0.9997], ["Si", 0.4978, 0.4964, 0.9997], ["Si", 0.6707, 0.8376, 0.0004], ["Si", 0.5007, 0.0022, 0.9996], ["Si", 0.6707, 0.3363, 0.999], ["Si", 0.8361, 0.6658, 0.0001], ["Si", 0.8335, 0.1724, 0.0001], ["C", 0.1703, 0.6667, 0.0142], ["C", 0.3336, 0.999, 0.0137], ["C", 0.1676, 0.1668, 0.0134], ["C", 0.3345, 0.5002, 0.0132], ["C", 0.5023, 0.8352, 0.0131], ["C", 0.5005, 0.3318, 0.0128], ["C", 0.6668, 0.6665, 0.0126], ["C", 0.8345, 0.0035, 0.0137], ["C", 0.6659, 0.1687, 0.0137], ["C", 0.8343, 0.5005, 0.0142], ["C", 0.0014, 0.834, 0.0129], ["C", 0.0034, 0.3361, 0.0129], ["Si", 0.1674, 0.6665, 0.055], ["Si", 0.3334, 0.9999, 0.0548], ["Si", 0.1667, 0.1666, 0.0545], ["Si", 0.3332, 0.4998, 0.0546], ["Si", 0.5004, 0.8338, 0.0546], ["Si", 0.5, 0.3329, 0.0545], ["Si", 0.6665, 0.6665, 0.0546], ["Si", 0.8336, 0.0008, 0.0548], ["Si", 0.6663, 0.1671, 0.0548], ["Si", 0.8334, 0.4999, 0.055], ["Si", 0.0003, 0.8336, 0.0545], ["Si", 0.0009, 0.3338, 0.0545], ["C", 0.1667, 0.5, 0.0685], ["C", 0.3333, 0.8333, 0.0685], ["C", 0.1667, 1.0, 0.0685], ["C", 0.3333, 0.3333, 0.0685], ["C", 0.5, 0.6667, 0.0685], ["C", 0.5, 0.1667, 0.0685], ["C", 0.6667, 0.5, 0.0685], ["C", 0.8333, 0.8333, 0.0685], ["C", 0.6667, 1.0, 0.0685], ["C", 0.8333, 0.3333, 0.0685], ["C", 0.0, 0.6667, 0.0685], ["C", 0.0, 0.1667, 0.0685], ["Si", 0.1667, 0.5, 0.1098], ["Si", 0.3333, 0.8333, 0.1098], ["Si", 0.1667, 1.0, 0.1098], ["Si", 0.3333, 0.3333, 0.1098], ["Si", 0.5, 0.6667, 0.1098], ["Si", 0.5, 0.1667, 0.1098], ["Si", 0.6667, 0.5, 0.1098], ["Si", 0.8333, 0.8333, 0.1098], ["Si", 0.6667, 1.0, 0.1098], ["Si", 0.8333, 0.3333, 0.1098], ["Si", 0.0, 0.6667, 0.1098], ["Si", 0.0, 0.1667, 0.1098], ["C", 0.1667, 0.6667, 0.1236], ["C", 0.3333, 0.0, 0.1236], ["C", 0.1667, 0.1667, 0.1236], ["C", 0.3333, 0.5, 0.1236], ["C", 0.5, 0.8333, 0.1236], ["C", 0.5, 0.3333, 0.1236], ["C", 0.6667, 0.6667, 0.1236], ["C", 0.8333, 0.0, 0.1236], ["C", 0.6667, 0.1667, 0.1236], ["C", 0.8333, 0.5, 0.1236], ["C", 0.0, 0.8333, 0.1236], ["C", 0.0, 0.3333, 0.1236], ["Si", 0.1667, 0.6667, 0.1647], ["Si", 0.3333, 0.0, 0.1647], ["Si", 0.1667, 0.1667, 0.1647], ["Si", 0.3333, 0.5, 0.1647], ["Si", 0.5, 0.8333, 0.1647], ["Si", 0.5, 0.3333, 0.1647], ["Si", 0.6667, 0.6667, 0.1647], ["Si", 0.8333, 0.0, 0.1647], ["Si", 0.6667, 0.1667, 0.1647], ["Si", 0.8333, 0.5, 0.1647], ["Si", 0.0, 0.8333, 0.1647], ["Si", 0.0, 0.3333, 0.1647], ["C", 1.0, 0.5, 0.1783], ["C", 0.1667, 0.8333, 0.1783], ["C", 0.0, 0.0, 0.1783], ["C", 0.1667, 0.3333, 0.1783], ["C", 0.3333, 0.6667, 0.1783], ["C", 0.3333, 0.1667, 0.1783], ["C", 0.5, 0.5, 0.1783], ["C", 0.6667, 0.8333, 0.1783], ["C", 0.5, 1.0, 0.1783], ["C", 0.6667, 0.3333, 0.1783], ["C", 0.8333, 0.6667, 0.1783], ["C", 0.8333, 0.1667, 0.1783], ["Si", 1.0, 0.5, 0.2196], ["Si", 0.1667, 0.8333, 0.2196], ["Si", 0.0, 0.0, 0.2196], ["Si", 0.1667, 0.3333, 0.2196], ["Si", 0.3333, 0.6667, 0.2196], ["Si", 0.3333, 0.1667, 0.2196], ["Si", 0.5, 0.5, 0.2196], ["Si", 0.6667, 0.8333, 0.2196], ["Si", 0.5, 1.0, 0.2196], ["Si", 0.6667, 0.3333, 0.2196], ["Si", 0.8333, 0.6667, 0.2196], ["Si", 0.8333, 0.1667, 0.2196], ["C", 0.1667, 0.6667, 0.2334], ["C", 0.3333, 0.0, 0.2334], ["C", 0.1667, 0.1667, 0.2334], ["C", 0.3333, 0.5, 0.2334], ["C", 0.5, 0.8333, 0.2334], ["C", 0.5, 0.3333, 0.2334], ["C", 0.6667, 0.6667, 0.2334], ["C", 0.8333, 0.0, 0.2334], ["C", 0.6667, 0.1667, 0.2334], ["C", 0.8333, 0.5, 0.2334], ["C", 0.0, 0.8333, 0.2334], ["C", 0.0, 0.3333, 0.2334], ["H", 0.1667, 0.6667, 0.2567], ["H", 0.3333, 0.0, 0.2567], ["H", 0.1667, 0.1667, 0.2567], ["H", 0.3333, 0.5, 0.2567], ["H", 0.5, 0.8333, 0.2567], ["H", 0.5, 0.3333, 0.2567], ["H", 0.6667, 0.6667, 0.2567], ["H", 0.8333, 0.0, 0.2567], ["H", 0.6667, 0.1667, 0.2567], ["H", 0.8333, 0.5, 0.2567], ["H", 0.0, 0.8333, 0.2567], ["H", 0.0, 0.3333, 0.2567], ["Sc", 0.8748, 0.147, 0.8413], ["O", 0.7541, 0.6108, 0.908], ["O", 0.441, 0.1124, 0.9106], ["O", 0.5031, 0.5079, 0.6326], ["Sc", 0.0559, 0.9379, 0.8296], ["Sc", 0.9843, 0.4886, 0.8305], ["O", 0.6133, 0.6195, 0.8561], ["O", 0.4991, 0.0045, 0.9636], ["Si", 0.5419, 0.4812, 0.7668], ["O", 0.3316, 0.1831, 0.6347], ["O", 0.5501, 0.7731, 0.7978], ["O", 0.8944, 0.8178, 0.7989], ["O", 0.2535, 0.1128, 0.6904], ["O", 0.011, 0.749, 0.7435], ["Sc", 0.3538, 0.1468, 0.8774], ["O", 0.0179, 0.2226, 0.9066], ["O", 0.8594, 0.996, 0.6913], ["O", 0.0001, 0.7838, 0.6835], ["O", 0.9951, 0.9924, 0.6336], ["Sc", 0.6303, 0.174, 0.9325], ["O", 0.1868, 0.3342, 0.963], ["O", 0.3364, 0.8223, 0.917], ["O", 0.229, 0.9786, 0.7994], ["O", 0.7201, 0.3485, 0.9058], ["Si", 0.0902, 0.7729, 0.8747], ["O", 0.6901, 0.135, 0.8478], ["O", 0.6668, 0.5744, 0.7414], ["Sc", 0.2574, 0.2919, 0.6707], ["O", 0.9996, 0.6189, 0.7966], ["Sc", 0.4409, 0.5588, 0.8837], ["Sc", 0.8562, 0.0481, 0.94], ["O", 0.199, 0.1219, 0.9099], ["O", 0.6776, 0.6802, 0.6802], ["O", 0.4574, 0.3087, 0.7622], ["O", 0.8977, 0.1611, 0.7405], ["O", 0.679, 0.025, 0.9186], ["Sc", 0.6727, 0.506, 0.6559], ["O", 0.0038, 0.5232, 0.9652], ["O", 0.0783, 0.7647, 0.9101], ["O", 0.574, 0.7189, 0.9097], ["O", 0.7352, 0.4472, 0.6915], ["O", 0.6845, 0.3445, 0.9631], ["Si", 0.0565, 0.1013, 0.8927], ["Sc", 0.6627, 0.0228, 0.662], ["Sc", 0.6928, 0.7461, 0.8183], ["O", 0.9898, 0.0062, 0.964], ["O", 0.5112, 0.7871, 0.7404], ["Sc", 0.8021, 0.2359, 0.7688], ["O", 0.3279, 0.1548, 0.9635], ["O", 0.2623, 0.8572, 0.6882], ["O", 0.5318, 0.8361, 0.6856], ["O", 0.0599, 0.5802, 0.6831], ["O", 0.8355, 0.4064, 0.7423], ["O", 0.3979, 0.4938, 0.6881], ["Sc", 0.8599, 0.8513, 0.6622], ["O", 0.0866, 0.1177, 0.8577], ["Sc", 0.4321, 0.1219, 0.7746], ["Sc", 0.7797, 0.7859, 0.8803], ["Sc", 0.6793, 0.2625, 0.7117], ["O", 0.8068, 0.9226, 0.8444], ["Si", 0.6509, 0.2482, 0.8334], ["O", 0.5151, 0.2524, 0.8495], ["O", 0.2407, 0.4852, 0.8977], ["O", 0.9927, 0.4988, 0.6312], ["O", 0.6712, 0.848, 0.6343], ["O", 0.1756, 0.8212, 0.9649], ["O", 0.2891, 0.6969, 0.7758], ["O", 0.446, 0.3831, 0.8959], ["O", 0.3345, 0.667, 0.6328], ["Sc", 0.6626, 0.6547, 0.943], ["Sc", 0.1725, 0.7919, 0.7772], ["O", 0.9151, 0.9573, 0.9044], ["Sc", 0.9921, 0.3573, 0.6577], ["Sc", 0.1752, 0.649, 0.936], ["Sc", 0.8492, 0.6436, 0.7766], ["O", 0.8262, 0.1812, 0.9647], ["O", 0.8293, 0.6727, 0.6329], ["Sc", 0.4851, 0.6687, 0.6571], ["O", 0.827, 0.6539, 0.9642], ["O", 0.0067, 0.475, 0.9125], ["Sc", 0.3646, 0.0471, 0.6604], ["O", 0.9126, 0.2771, 0.8062], ["O", 0.5331, 0.0921, 0.6871], ["Si", 0.92, 0.1549, 0.7062], ["O", 0.1686, 0.8209, 0.6364], ["O", 0.4944, 0.4869, 0.9629], ["O", 0.6195, 0.2138, 0.7986], ["O", 0.6584, 0.3415, 0.6328], ["Sc", 0.1545, 0.9345, 0.7155], ["O", 0.3432, 0.6729, 0.9634], ["O", 0.3052, 0.9507, 0.744], ["Sc", 0.4603, 0.925, 0.7186], ["Sc", 0.8477, 0.5059, 0.9342], ["Si", 0.1176, 0.7399, 0.6689], ["Sc", 0.2617, 0.9606, 0.9321], ["Sc", 0.6568, 0.4427, 0.8774], ["O", 0.0772, 0.2695, 0.6912], ["Sc", 0.912, 0.5763, 0.714], ["O", 0.8338, 0.174, 0.6336], ["O", 0.5027, 0.0064, 0.6334], ["O", 0.0085, 0.3501, 0.8604], ["Si", 0.0661, 0.3895, 0.8937], ["O", 0.2092, 0.94, 0.8635], ["O", 0.9451, 0.7711, 0.8598], ["Sc", 0.3221, 0.3072, 0.9388], ["O", 0.1571, 0.3371, 0.635], ["O", 0.8194, 0.2158, 0.6892], ["O", 0.6778, 0.8401, 0.9634], ["O", 0.5927, 0.113, 0.745], ["Sc", 0.5106, 0.8478, 0.9354], ["O", 0.642, 0.5474, 0.7957], ["O", 0.7759, 0.4186, 0.8411], ["Sc", 0.5524, 0.645, 0.7154], ["O", 0.1066, 0.6497, 0.8578], ["O", 0.4279, 0.5428, 0.7619], ["Si", 0.4401, 0.702, 0.7712]]}, "structure_after_r2scan": {"lattice_angstrom": [[9.228, 5.328, 0.0], [-9.228, 5.328, 0.0], [0.0, 0.0, 45.856]], "sites_fractional": [["Si", 0.9963, 0.4996, 0.5963], ["Si", 0.1631, 0.8283, 0.5986], ["Si", 0.9996, 0.0003, 0.5986], ["Si", 0.1643, 0.3344, 0.5985], ["Si", 0.3307, 0.666, 0.5976], ["Si", 0.3319, 0.1714, 0.5987], ["Si", 0.4982, 0.5003, 0.5966], ["Si", 0.6671, 0.8367, 0.5976], ["Si", 0.4998, 0.0004, 0.5975], ["Si", 0.6643, 0.3336, 0.5977], ["Si", 0.832, 0.6672, 0.597], ["Si", 0.8323, 0.1676, 0.5976], ["C", 0.1652, 0.6667, 0.5838], ["C", 0.3301, 0.9999, 0.586], ["C", 0.1652, 0.1679, 0.5849], ["C", 0.3309, 0.4994, 0.584], ["C", 0.4991, 0.8338, 0.5841], ["C", 0.4978, 0.3333, 0.5837], ["C", 0.6657, 0.6689, 0.5839], ["C", 0.8336, 0.0013, 0.5842], ["C", 0.6655, 0.1671, 0.5841], ["C", 0.8306, 0.5005, 0.5834], ["C", 0.0005, 0.8335, 0.5846], ["C", 0.9987, 0.3331, 0.5838], ["Si", 0.1665, 0.667, 0.5427], ["Si", 0.3323, 0.9998, 0.5434], ["Si", 0.1664, 0.1671, 0.5432], ["Si", 0.3325, 0.4995, 0.5428], ["Si", 0.5001, 0.8334, 0.5428], ["Si", 0.4993, 0.3331, 0.5428], ["Si", 0.6665, 0.6672, 0.5427], ["Si", 0.8334, 0.0002, 0.5429], ["Si", 0.6666, 0.1668, 0.5429], ["Si", 0.8325, 0.5, 0.5426], ["Si", 0.0004, 0.8332, 0.543], ["Si", 0.9999, 0.3329, 0.5427], ["C", 0.1667, 0.5, 0.5291], ["C", 0.3333, 0.8333, 0.5291], ["C", 0.1667, 1.0, 0.5291], ["C", 0.3333, 0.3333, 0.5291], ["C", 0.5, 0.6667, 0.5291], ["C", 0.5, 0.1667, 0.5291], ["C", 0.6667, 0.5, 0.5291], ["C", 0.8333, 0.8333, 0.5291], ["C", 0.6667, 1.0, 0.5291], ["C", 0.8333, 0.3333, 0.5291], ["C", 0.0, 0.6667, 0.5291], ["C", 0.0, 0.1667, 0.5291], ["Si", 0.1667, 0.5, 0.4878], ["Si", 0.3333, 0.8333, 0.4878], ["Si", 0.1667, 1.0, 0.4878], ["Si", 0.3333, 0.3333, 0.4878], ["Si", 0.5, 0.6667, 0.4878], ["Si", 0.5, 0.1667, 0.4878], ["Si", 0.6667, 0.5, 0.4878], ["Si", 0.8333, 0.8333, 0.4878], ["Si", 0.6667, 1.0, 0.4878], ["Si", 0.8333, 0.3333, 0.4878], ["Si", 0.0, 0.6667, 0.4878], ["Si", 0.0, 0.1667, 0.4878], ["C", 0.1667, 0.6667, 0.474], ["C", 0.3333, 0.0, 0.474], ["C", 0.1667, 0.1667, 0.474], ["C", 0.3333, 0.5, 0.474], ["C", 0.5, 0.8333, 0.474], ["C", 0.5, 0.3333, 0.474], ["C", 0.6667, 0.6667, 0.474], ["C", 0.8333, 0.0, 0.474], ["C", 0.6667, 0.1667, 0.474], ["C", 0.8333, 0.5, 0.474], ["C", 0.0, 0.8333, 0.474], ["C", 0.0, 0.3333, 0.474], ["Si", 0.1667, 0.6667, 0.4329], ["Si", 0.3333, 0.0, 0.4329], ["Si", 0.1667, 0.1667, 0.4329], ["Si", 0.3333, 0.5, 0.4329], ["Si", 0.5, 0.8333, 0.4329], ["Si", 0.5, 0.3333, 0.4329], ["Si", 0.6667, 0.6667, 0.4329], ["Si", 0.8333, 0.0, 0.4329], ["Si", 0.6667, 0.1667, 0.4329], ["Si", 0.8333, 0.5, 0.4329], ["Si", 0.0, 0.8333, 0.4329], ["Si", 0.0, 0.3333, 0.4329], ["C", 1.0, 0.5, 0.4193], ["C", 0.1667, 0.8333, 0.4193], ["C", 0.0, 0.0, 0.4193], ["C", 0.1667, 0.3333, 0.4193], ["C", 0.3333, 0.6667, 0.4193], ["C", 0.3333, 0.1667, 0.4193], ["C", 0.5, 0.5, 0.4193], ["C", 0.6667, 0.8333, 0.4193], ["C", 0.5, 1.0, 0.4193], ["C", 0.6667, 0.3333, 0.4193], ["C", 0.8333, 0.6667, 0.4193], ["C", 0.8333, 0.1667, 0.4193], ["Si", 1.0, 0.5, 0.378], ["Si", 0.1667, 0.8333, 0.378], ["Si", 0.0, 0.0, 0.378], ["Si", 0.1667, 0.3333, 0.378], ["Si", 0.3333, 0.6667, 0.378], ["Si", 0.3333, 0.1667, 0.378], ["Si", 0.5, 0.5, 0.378], ["Si", 0.6667, 0.8333, 0.378], ["Si", 0.5, 1.0, 0.378], ["Si", 0.6667, 0.3333, 0.378], ["Si", 0.8333, 0.6667, 0.378], ["Si", 0.8333, 0.1667, 0.378], ["C", 0.1667, 0.6667, 0.3642], ["C", 0.3333, 0.0, 0.3642], ["C", 0.1667, 0.1667, 0.3642], ["C", 0.3333, 0.5, 0.3642], ["C", 0.5, 0.8333, 0.3642], ["C", 0.5, 0.3333, 0.3642], ["C", 0.6667, 0.6667, 0.3642], ["C", 0.8333, 0.0, 0.3642], ["C", 0.6667, 0.1667, 0.3642], ["C", 0.8333, 0.5, 0.3642], ["C", 0.0, 0.8333, 0.3642], ["C", 0.0, 0.3333, 0.3642], ["H", 0.1667, 0.6667, 0.3409], ["H", 0.3333, 0.0, 0.3409], ["H", 0.1667, 0.1667, 0.3409], ["H", 0.3333, 0.5, 0.3409], ["H", 0.5, 0.8333, 0.3409], ["H", 0.5, 0.3333, 0.3409], ["H", 0.6667, 0.6667, 0.3409], ["H", 0.8333, 0.0, 0.3409], ["H", 0.6667, 0.1667, 0.3409], ["H", 0.8333, 0.5, 0.3409], ["H", 0.0, 0.8333, 0.3409], ["H", 0.0, 0.3333, 0.3409], ["Si", 0.0018, 0.503, 0.0007], ["Si", 0.1682, 0.8297, 0.0006], ["Si", 0.0003, 0.0005, 0.9993], ["Si", 0.1686, 0.3317, 0.9989], ["Si", 0.3356, 0.6659, 0.9996], ["Si", 0.3315, 0.1621, 0.9998], ["Si", 0.497, 0.4948, 0.9998], ["Si", 0.6701, 0.8356, 0.0005], ["Si", 0.5002, 0.0007, 0.9997], ["Si", 0.6704, 0.3347, 0.9993], ["Si", 0.8357, 0.6642, 0.0003], ["Si", 0.8331, 0.1706, 0.0002], ["C", 0.17, 0.6658, 0.0144], ["C", 0.3336, 0.9984, 0.0137], ["C", 0.1673, 0.1656, 0.0135], ["C", 0.3341, 0.499, 0.0133], ["C", 0.5021, 0.834, 0.013], ["C", 0.5003, 0.3309, 0.0127], ["C", 0.6663, 0.6649, 0.0126], ["C", 0.8342, 0.002, 0.0137], ["C", 0.6658, 0.1671, 0.0137], ["C", 0.8339, 0.4992, 0.0144], ["C", 0.0011, 0.8328, 0.013], ["C", 0.0027, 0.3347, 0.0129], ["Si", 0.1674, 0.6664, 0.0551], ["Si", 0.3333, 0.9998, 0.0548], ["Si", 0.1666, 0.1664, 0.0546], ["Si", 0.3332, 0.4996, 0.0546], ["Si", 0.5003, 0.8336, 0.0546], ["Si", 0.5, 0.3327, 0.0545], ["Si", 0.6662, 0.6661, 0.0546], ["Si", 0.8334, 0.0005, 0.0548], ["Si", 0.6662, 0.1668, 0.0548], ["Si", 0.8333, 0.4996, 0.0551], ["Si", 0.0002, 0.8333, 0.0545], ["Si", 0.0008, 0.3336, 0.0545], ["C", 0.1667, 0.5, 0.0685], ["C", 0.3333, 0.8333, 0.0685], ["C", 0.1667, 1.0, 0.0685], ["C", 0.3333, 0.3333, 0.0685], ["C", 0.5, 0.6667, 0.0685], ["C", 0.5, 0.1667, 0.0685], ["C", 0.6667, 0.5, 0.0685], ["C", 0.8333, 0.8333, 0.0685], ["C", 0.6667, 1.0, 0.0685], ["C", 0.8333, 0.3333, 0.0685], ["C", 0.0, 0.6667, 0.0685], ["C", 0.0, 0.1667, 0.0685], ["Si", 0.1667, 0.5, 0.1098], ["Si", 0.3333, 0.8333, 0.1098], ["Si", 0.1667, 1.0, 0.1098], ["Si", 0.3333, 0.3333, 0.1098], ["Si", 0.5, 0.6667, 0.1098], ["Si", 0.5, 0.1667, 0.1098], ["Si", 0.6667, 0.5, 0.1098], ["Si", 0.8333, 0.8333, 0.1098], ["Si", 0.6667, 1.0, 0.1098], ["Si", 0.8333, 0.3333, 0.1098], ["Si", 0.0, 0.6667, 0.1098], ["Si", 0.0, 0.1667, 0.1098], ["C", 0.1667, 0.6667, 0.1236], ["C", 0.3333, 0.0, 0.1236], ["C", 0.1667, 0.1667, 0.1236], ["C", 0.3333, 0.5, 0.1236], ["C", 0.5, 0.8333, 0.1236], ["C", 0.5, 0.3333, 0.1236], ["C", 0.6667, 0.6667, 0.1236], ["C", 0.8333, 0.0, 0.1236], ["C", 0.6667, 0.1667, 0.1236], ["C", 0.8333, 0.5, 0.1236], ["C", 0.0, 0.8333, 0.1236], ["C", 0.0, 0.3333, 0.1236], ["Si", 0.1667, 0.6667, 0.1647], ["Si", 0.3333, 0.0, 0.1647], ["Si", 0.1667, 0.1667, 0.1647], ["Si", 0.3333, 0.5, 0.1647], ["Si", 0.5, 0.8333, 0.1647], ["Si", 0.5, 0.3333, 0.1647], ["Si", 0.6667, 0.6667, 0.1647], ["Si", 0.8333, 0.0, 0.1647], ["Si", 0.6667, 0.1667, 0.1647], ["Si", 0.8333, 0.5, 0.1647], ["Si", 0.0, 0.8333, 0.1647], ["Si", 0.0, 0.3333, 0.1647], ["C", 1.0, 0.5, 0.1783], ["C", 0.1667, 0.8333, 0.1783], ["C", 0.0, 0.0, 0.1783], ["C", 0.1667, 0.3333, 0.1783], ["C", 0.3333, 0.6667, 0.1783], ["C", 0.3333, 0.1667, 0.1783], ["C", 0.5, 0.5, 0.1783], ["C", 0.6667, 0.8333, 0.1783], ["C", 0.5, 1.0, 0.1783], ["C", 0.6667, 0.3333, 0.1783], ["C", 0.8333, 0.6667, 0.1783], ["C", 0.8333, 0.1667, 0.1783], ["Si", 1.0, 0.5, 0.2196], ["Si", 0.1667, 0.8333, 0.2196], ["Si", 0.0, 0.0, 0.2196], ["Si", 0.1667, 0.3333, 0.2196], ["Si", 0.3333, 0.6667, 0.2196], ["Si", 0.3333, 0.1667, 0.2196], ["Si", 0.5, 0.5, 0.2196], ["Si", 0.6667, 0.8333, 0.2196], ["Si", 0.5, 1.0, 0.2196], ["Si", 0.6667, 0.3333, 0.2196], ["Si", 0.8333, 0.6667, 0.2196], ["Si", 0.8333, 0.1667, 0.2196], ["C", 0.1667, 0.6667, 0.2334], ["C", 0.3333, 0.0, 0.2334], ["C", 0.1667, 0.1667, 0.2334], ["C", 0.3333, 0.5, 0.2334], ["C", 0.5, 0.8333, 0.2334], ["C", 0.5, 0.3333, 0.2334], ["C", 0.6667, 0.6667, 0.2334], ["C", 0.8333, 0.0, 0.2334], ["C", 0.6667, 0.1667, 0.2334], ["C", 0.8333, 0.5, 0.2334], ["C", 0.0, 0.8333, 0.2334], ["C", 0.0, 0.3333, 0.2334], ["H", 0.1667, 0.6667, 0.2567], ["H", 0.3333, 0.0, 0.2567], ["H", 0.1667, 0.1667, 0.2567], ["H", 0.3333, 0.5, 0.2567], ["H", 0.5, 0.8333, 0.2567], ["H", 0.5, 0.3333, 0.2567], ["H", 0.6667, 0.6667, 0.2567], ["H", 0.8333, 0.0, 0.2567], ["H", 0.6667, 0.1667, 0.2567], ["H", 0.8333, 0.5, 0.2567], ["H", 0.0, 0.8333, 0.2567], ["H", 0.0, 0.3333, 0.2567], ["Sc", 0.8783, 0.1411, 0.8414], ["O", 0.7555, 0.607, 0.9081], ["O", 0.4431, 0.1081, 0.9111], ["O", 0.5024, 0.506, 0.6326], ["Sc", 0.0569, 0.9305, 0.83], ["Sc", 0.988, 0.4829, 0.8308], ["O", 0.6159, 0.6129, 0.856], ["O", 0.4982, 0.0014, 0.9636], ["Si", 0.5406, 0.4728, 0.767], ["O", 0.3314, 0.1792, 0.635], ["O", 0.5515, 0.7639, 0.798], ["O", 0.8969, 0.8067, 0.7995], ["O", 0.2512, 0.1052, 0.6905], ["O", 0.0092, 0.7405, 0.7435], ["Sc", 0.3583, 0.1437, 0.878], ["O", 0.0165, 0.2164, 0.9067], ["O", 0.8434, 0.9933, 0.6897], ["O", 0.9972, 0.7797, 0.6836], ["O", 0.9953, 0.9913, 0.6339], ["Sc", 0.6331, 0.1701, 0.933], ["O", 0.1847, 0.3313, 0.9633], ["O", 0.336, 0.8194, 0.9174], ["O", 0.2292, 0.9691, 0.7995], ["O", 0.7229, 0.3455, 0.9061], ["Si", 0.0907, 0.7683, 0.8753], ["O", 0.6948, 0.1299, 0.8488], ["O", 0.6629, 0.5681, 0.7414], ["Sc", 0.2533, 0.2834, 0.67], ["O", 0.9994, 0.6088, 0.7964], ["Sc", 0.4427, 0.5523, 0.8832], ["Sc", 0.8562, 0.0434, 0.9404], ["O", 0.2004, 0.1194, 0.9098], ["O", 0.6752, 0.6763, 0.6803], ["O", 0.4592, 0.2999, 0.7623], ["O", 0.894, 0.1559, 0.74], ["O", 0.6786, 0.0191, 0.9187], ["Sc", 0.6695, 0.5023, 0.6556], ["O", 0.0033, 0.5223, 0.9655], ["O", 0.0772, 0.7593, 0.9107], ["O", 0.5733, 0.7124, 0.9095], ["O", 0.726, 0.4418, 0.6922], ["O", 0.6847, 0.3414, 0.9633], ["Si", 0.0563, 0.0958, 0.8928], ["Sc", 0.6622, 0.0185, 0.6621], ["Sc", 0.6953, 0.7373, 0.8183], ["O", 0.9903, 0.0042, 0.9642], ["O", 0.5052, 0.7751, 0.7407], ["Sc", 0.8009, 0.2311, 0.7689], ["O", 0.3274, 0.1549, 0.9636], ["O", 0.2588, 0.8496, 0.6881], ["O", 0.5275, 0.8293, 0.6858], ["O", 0.055, 0.5751, 0.6832], ["O", 0.8299, 0.4022, 0.743], ["O", 0.3938, 0.4864, 0.6879], ["Sc", 0.8557, 0.8481, 0.6614], ["O", 0.082, 0.1101, 0.8577], ["Sc", 0.4326, 0.112, 0.775], ["Sc", 0.779, 0.781, 0.8807], ["Sc", 0.6727, 0.2573, 0.712], ["O", 0.8075, 0.9149, 0.844], ["Si", 0.6543, 0.2413, 0.8339], ["O", 0.5191, 0.2464, 0.8499], ["O", 0.2438, 0.4744, 0.8981], ["O", 0.993, 0.4973, 0.6314], ["O", 0.6687, 0.8435, 0.6344], ["O", 0.1762, 0.8197, 0.9652], ["O", 0.2887, 0.6875, 0.7775], ["O", 0.45, 0.3787, 0.8958], ["O", 0.3325, 0.6653, 0.6328], ["Sc", 0.6629, 0.6512, 0.9432], ["Sc", 0.1715, 0.7825, 0.7772], ["O", 0.9152, 0.9517, 0.9046], ["Sc", 0.9898, 0.3523, 0.6571], ["Sc", 0.1742, 0.6471, 0.9368], ["Sc", 0.8488, 0.6325, 0.7766], ["O", 0.8251, 0.1765, 0.9647], ["O", 0.827, 0.6701, 0.6331], ["Sc", 0.4811, 0.6643, 0.6569], ["O", 0.8256, 0.6501, 0.9644], ["O", 0.0105, 0.4703, 0.9129], ["Sc", 0.3616, 0.0389, 0.6599], ["O", 0.9118, 0.2694, 0.8063], ["O", 0.5294, 0.0851, 0.6876], ["Si", 0.9141, 0.1517, 0.7055], ["O", 0.1663, 0.8191, 0.6364], ["O", 0.4928, 0.4852, 0.9629], ["O", 0.6201, 0.2028, 0.7992], ["O", 0.6594, 0.3404, 0.6329], ["Sc", 0.1544, 0.9273, 0.7153], ["O", 0.3424, 0.6707, 0.9637], ["O", 0.3043, 0.9415, 0.7441], ["Sc", 0.4589, 0.9169, 0.7187], ["Sc", 0.848, 0.5023, 0.9348], ["Si", 0.1132, 0.7346, 0.6685], ["Sc", 0.2635, 0.9591, 0.9328], ["Sc", 0.6613, 0.439, 0.8775], ["O", 0.0726, 0.2604, 0.6907], ["Sc", 0.9066, 0.5694, 0.7137], ["O", 0.8321, 0.171, 0.6337], ["O", 0.502, 0.0027, 0.6336], ["O", 0.0135, 0.3463, 0.8606], ["Si", 0.0689, 0.3845, 0.8941], ["O", 0.2093, 0.9353, 0.8641], ["O", 0.9451, 0.7653, 0.8603], ["Sc", 0.3201, 0.307, 0.9391], ["O", 0.1566, 0.3349, 0.6349], ["O", 0.8182, 0.2197, 0.6895], ["O", 0.677, 0.836, 0.9635], ["O", 0.5913, 0.1056, 0.7453], ["Sc", 0.5097, 0.8425, 0.9355], ["O", 0.6423, 0.5365, 0.7958], ["O", 0.7797, 0.412, 0.841], ["Sc", 0.5487, 0.6367, 0.7149], ["O", 0.1068, 0.6448, 0.8584], ["O", 0.4237, 0.5312, 0.7635], ["Si", 0.4385, 0.6919, 0.7719]]}, "definitions": "The barrier for holes is the channel's valence edge less the insulator's, and that for electrons is the insulator's conduction edge less the channel's. By our own rule, the glass's valence edge passes over one filled level for every 20 anions, which in oxides usually puts it 0.2 to 0.7 eV under the highest, and with nitrogen can put it further. Its conduction edge passes over up to as many empty levels that are spread over fewer than ten atoms.", "run_times": ["r²SCAN and HSE06 on the channel's crystal (8 atoms): 8 s on 16 vCPUs (Intel Xeon).", "melt, quench and vibrations of the glass with PET-MAD, 6 runs (104 atoms): 2,207 to 3,698 s each on 4 vCPUs (AMD EPYC).", "r²SCAN relaxation of the glass in the DFT code, 6 runs (104 atoms): 106 to 353 s each on 16 vCPUs (AMD EPYC, Intel Xeon).", "levels of the glass in the DFT code, once with HSE06 and twice with dielectric-dependent PBE0, 6 runs (104 atoms): 241 to 476 s each on 16 vCPUs (AMD EPYC, Intel Xeon).", "melt and quench of the insulator on the channel with PET-MAD, 10 runs (284 atoms): 1,145 to 1,825 s each on 16 vCPUs (AMD EPYC, Intel Xeon).", "r²SCAN relaxation of the stack in the DFT code, 10 runs (380 atoms): 233 to 642 s each on 16 vCPUs (Intel Xeon)."]}